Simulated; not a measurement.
{"formula": "PdPtSe4", "space_group": "P2/m", "property": "plasma frequency and Fermi velocity", "method": {"name": "r²SCAN+rVV10", "program": "The DFT code and BoltzTraP2 26.3.1", "known_error": "In our tests on 28 metals, its plasma frequencies missed the measured ones by 13% in the median and were mostly too high, most of all in the magnets Fe and FeSn, at 1.7 and 2.6 times the measured."}, "notes": ["BoltzTraP2 interpolated the bands from 3275 irreducible k-points. The sums over the Fermi surface are at 300 K, without spin–orbit coupling. The plasma frequency is Drude's, unscreened. All electrons are taken to have one mean free path λ, which isn't calculated. Correlations that make electrons heavier are left out."], "values": {"plasma_frequency_eV": 2.98, "rms_fermi_velocity_1e5_m_per_s": 4.64, "resistivity_times_mean_free_path_1e-16_ohm_m2": 27.7, "lowest_plasma_frequency_eV": 2.59, "highest_plasma_frequency_eV": 3.55, "resistivity_times_mean_free_path_along_best_axis_1e-16_ohm_m2": 20.8, "resistivity_times_mean_free_path_along_worst_axis_1e-16_ohm_m2": 33.8}, "structure": {"cell": {"a": 5.013, "b": 3.742, "c": 6.5, "beta": 90.19}, "sites": [["Pd", "1a", 0, 0, 0], ["Pt", "1f", 0, 0.5, 0.5], ["Se", "2m", 0.2608, 0, 0.3375], ["Se", "2n", 0.2549, 0.5, 0.8318]], "relaxed_in": "r²SCAN+rVV10", "starting_structure": "a calculated one from the Alexandria database"}, "ground_state": {"method": "r²SCAN+rVV10", "program": "dft", "energy_above_hull_meV_per_atom": 4, "magnetic_order": "none"}, "notes_on_the_results": {"notes": ["The plasma frequency is 3.55 eV at 4° from [101], 2.69 along b and 2.59 at 19° from [10−1], with a root mean square of 2.98. On their own k-mesh, these sums have 0.32 states per eV and atom at the Fermi level.", "The resistivity times λ is 20.8 × 10⁻¹⁶ Ω m² at 3° from [101], 32.7 along b and 33.8 at 18° from [10−1], with a harmonic mean of 27.7."]}, "run_times": {"this_property": ["r²SCAN+rVV10 single point with band energies, 8 runs (6 atoms, 336 k-points): from 9 s (bands at 171 k-points) to 22 s (bands at 1,638 k-points) on 16 vCPUs (AMD EPYC), summing to 1.9 min.", "BoltzTraP2, band interpolation and Boltzmann transport, 3 runs (6 atoms, 4 bands): from 5 s (171 irreducible k-points) to 7 s (1,152 irreducible k-points) on 4 vCPUs (AMD EPYC), summing to 17 s.", "BoltzTraP2, band interpolation and Boltzmann transport (6 atoms, 4 bands, 3,275 irreducible k-points): 31 s on 32 vCPUs (AMD EPYC).", "Together these used 48 vCPU-minutes."]}}